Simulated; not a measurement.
{"fragment": "O", "formula": "O", "covered_by": "O*, 10 in the cell, or 5.9 a nm²", "face": "Ru(10-15)", "about": "Part of a network of reactions for the thermal atomic layer deposition of Ru on itself. The slab was cut from the crystal at rev-vdW-DF2's lattice (a = 2.711, c = 4.276 Å), and is 7.2 Å thick, with its lowest 50% of atoms held. It has narrow (0001) terraces, between steps of both close-packed sorts. In rev-vdW-DF2's tests of this slab with Cl, CO and an adatom, a finer k-mesh than the energies' moved an energy of adsorption by up to 0.01 eV (0.6%), a wider cell (where the site was the same) by 0.01 eV (0.6%), and more held layers by 0.13 eV (7.0%), where the percentages are of those energies' mean size.", "method": "Plane-wave PAW DFT in our DFT code. rev-vdW-DF2 made the structures and vibrations, from starts that learned potentials proposed, and r²SCAN+rVV10, optB88-vdW and RPBE are single points on those structures. optB88-vdW is close kin to rev-vdW-DF2, so their agreement shows little. RPBE has no dispersion, so it binds large fragments too weakly, to the slab and to each other. A star marks what is adsorbed. Energies are electronic, with no zero-point energy unless they say so. PET-MAD ran with D3 dispersion. The slab is Ru100, with its lowest 50 atoms held, in a cell of 1.69 nm² by 22.5 Å, with a dipole correction. Its k-mesh is 2×2 shifted for structures and 2×2 shifted for energies, which are extrapolated from a Gaussian smearing of 0.2 eV. Each energy had a search for lower electronic states. rev-vdW-DF2's also tested for a magnet, and the other methods have spin only where it found one. In a bond or a structure the slab's atoms are marked (s) and the layer's (l), and z is from the slab's highest atom under the layer alone. Atoms count as bonded within 1.22 times the sum of their covalent radii plus 0.1 Å, and hollows of different stacking aren't told apart. Wavenumbers are with the slab held still, so by the reduced mass the stretch of a bond to one of its atoms is too low, by up to about half where that atom is much the lighter. The layer is held still too, so the stretch of a heavy atom's bond to one of its light atoms can be several times too low. The layer's copies are spectators, and whatever the equation names is added to them. Every structure has that same count, which stay whole on the slab but are arranged anew, and its energy is taken against the layer alone, as its own search arranged it, which needn't be the lowest way. What is added can squeeze the spectators into the rest of a small cell, which can cost more than on a wide face at this coverage. Only a metal atom that is added, bare or in a complex, may bond to spectators, and not if one of its ligands is their like. Any other bond to one counts as another species, and so as another step. Whether such a layer would form, or last at a process's temperature, isn't tested here.", "the_layer_alone_in_rev-vdW-DF2": {"copies_by_their_bonds": {"O to 3 Ru": 8, "O to 2 Ru": 2}}, "known_errors": ["Against 9 binding energies of H, O and small molecules on Ru, Rh and Ir, derived from measurements, the mean absolute error was 0.33 eV (29% of the mean size) in rev-vdW-DF2, 0.49 (43%) in r²SCAN+rVV10, 0.33 (29%) in optB88-vdW and 0.29 (25%) in RPBE. In rev-vdW-DF2, all of them were too strong. RPBE's error is mostly that of NH₃ and two alkanes, which it binds too weakly or not at all. In rev-vdW-DF2, 7 differences between them of over 0.2 eV (0.61 on average) were 25% off, and 100% had the right sign. So rev-vdW-DF2 missed our pass mark (0.2 eV and 25%, with differences under 50% off and 85% right in sign). Trends between faces are barely tested. No measured case had a halogen, a precursor or a large ligand, or was on Mo or a compound.", "That check is of clean faces. Among spectators only two values were checked, water's binding among O on Ru and CO's barrier to burning among O on Rh (with 0.44 of a layer, against the measured 0.5), and the mean absolute error was 0.18 eV (20% of the mean size) in rev-vdW-DF2, 0.33 (37%) in r²SCAN+rVV10, 0.18 (21%) in optB88-vdW and 0.27 (30%) in RPBE. These are too few for a pass.", "A lower arrangement may exist. A fragment that is no step's reactant has seldom had such a start.", "Of 161 random states and tops on covered faces, a search twice as long from another seed found one lower by over 0.1 eV for 29 (18%), by 1.12 eV at most, and only a higher one for 25. It found one for 1 of the 2 that had none.", "In 14 random cases with no spin in the narrower cells, VASP's r²SCAN+rVV10 gave the saddles' heights over their two ends within 0.008 eV of this program's on average (1.0% of their mean size), and 0.04 eV at worst."], "search": "The learned potential PET-MAD relaxed 56 starts, and then 32 changes to the lowest. Another learned potential relaxed the lowest again. DFT relaxed 5 of the proposed structures.", "reaction": "H2O(g) → O* + H2(g)", "its_energy_eV": {"covered": {"rev-vdW-DF2": 0.0, "r²SCAN+rVV10": 0.04, "optB88-vdW": -0.06, "RPBE": 0.41, "range": "0.47 eV, 369% of their mean size (0.10 eV without RPBE)", "signs": "differ"}, "clean": {"rev-vdW-DF2": -0.78, "r²SCAN+rVV10": -0.83, "optB88-vdW": -0.83, "RPBE": -0.46}}, "rise_from_the_clean_face_eV": {"rev-vdW-DF2": 0.78, "r²SCAN+rVV10": 0.87, "optB88-vdW": 0.77, "RPBE": 0.87, "range": "0.10 eV, 12% of their mean size (0.10 eV without RPBE)", "signs": "agree"}, "in_rev-vdW-DF2": {"bonded": "O to 3 Ru", "bonded_on_the_clean_face": "O to 2 Ru", "bonds_to_the_slab_Å": {"O1–Ru(s)": [1.99, 2.0, 2.0]}, "bader_charge_e": -0.8, "work_function_eV": {"the_layer_alone": 5.87, "with_it": 5.93}, "wavenumbers_cm-1": "347 438 513", "to_the_nearest_spectators_Å": ["O1–O(l) 2.72", "O1–O(l) 2.73", "O1–O(l) 4.73"], "structure_Å": "O1 0.00 0.00 0.71; Ru(s) 0.91 0.51 -1.00; Ru(s) -1.65 0.64 -0.20; Ru(s) -0.41 -1.73 -0.20; O(l) 1.25 -2.41 0.67; O(l) -1.31 2.39 0.68; O(l) -3.33 -3.33 0.25"}, "notes": ["Some of the clean face's values are from a cell of another width."], "run_times": ["a search for a fragment's layers with the learned potential PET-MAD (140 atoms): 4,876 s on 16 vCPUs (AMD EPYC).", "anneals by molecular dynamics, and relaxations with a learned potential, and not DFT (110 atoms): 48 s on one shared H100.", "relaxations with a learned potential, and not DFT, 2 runs (110 to 111 atoms): 1 to 2 s each on one shared H100.", "rev-vdW-DF2 relaxation of a slab in our DFT code, 10 runs (110 to 111 atoms): 116 to 188 s each on 16 vCPUs (AMD EPYC, Intel Xeon).", "rev-vdW-DF2 single point on a slab in our DFT code, with a search for lower electronic states, 3 runs (110 to 111 atoms): 67 to 712 s each on 16 vCPUs (AMD EPYC).", "a search for a fragment's poses with the learned potential PET-MAD (101 atoms): 71 s on 16 vCPUs (AMD EPYC).", "a search for a fragment's poses among spectators with the learned potential PET-MAD (111 atoms): 158 s on 16 vCPUs (AMD EPYC).", "r²SCAN+rVV10 single point on a slab in our DFT code, with a search for lower electronic states, 2 runs (110 to 111 atoms): 366 to 394 s each on 16 vCPUs (AMD EPYC).", "optB88-vdW single point on a slab in our DFT code, with a search for lower electronic states, 2 runs (110 to 111 atoms): 73 to 91 s each on 16 vCPUs (AMD EPYC).", "RPBE single point on a slab in our DFT code, with a search for lower electronic states, 2 runs (110 to 111 atoms): 67 to 69 s each on 16 vCPUs (AMD EPYC).", "rev-vdW-DF2 force constants of an adsorbate by finite differences in our DFT code (111 atoms): 300 s on 16 vCPUs (AMD EPYC)."]}